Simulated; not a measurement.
{"formula": "LiCa2HgF8", "space_group": "P-1", "property": "refractive index and optical absorption", "method": {"name": "r²SCAN by independent particles, moved to HSE06's gap, without excitons, local fields, phonons or spin–orbit coupling", "program": "dft", "known_error": "We have no test on magnets, and in our tests on 54 other crystals with direct gaps over 1.2 eV, it missed the refractive index measured below the gap by 3% on average."}, "notes": ["The onsets share the error of HSE06's gap. We have no test on such magnets, and in our tests on 44 magnetic insulators of 3d metals HSE06 missed the measured gap by 0.7 eV on average.", "Coordinates of k are in the reciprocal axes of the conventional cell.", "The remaining notes are on the crystal's structure and ground state.", "r²SCAN can choose the wrong magnetic order, or give one to a crystal that really has none."], "caution": "Some of these results are doubtful; see the notes after them.", "structure": {"cell": {"a": 3.94, "b": 5.305, "c": 7.745, "alpha": 83.28, "beta": 88.68, "gamma": 83.17}, "sites": [["Li", "1a", 0, 0, 0], ["Ca", "2i", 0.4929, 0.4585, 0.7765], ["Hg", "1b", 0, 0, 0.5], ["F", "2i", 0.038, 0.2229, 0.7733], ["F", "2i", 0.0548, 0.2788, 0.2936], ["F", "2i", 0.407, 0.7556, 0.9614], ["F", "2i", 0.4503, 0.7514, 0.4813]], "relaxed_in": "r²SCAN", "starting_structure": "a calculated one from the Alexandria database"}, "values": {"refractive_index_at_long_wavelengths": 1.74, "electronic_permittivity": 3.04, "refractive_index_at_589_nm": 1.86, "refractive_index_at_589_nm_by_polarisation": {"at 25° from c": 1.53, "at 25° from a": 1.75, "at 33° from b": 2.27}, "birefringence_at_long_wavelengths": 0.393, "birefringence_at_589_nm": 0.739, "abbe_number": null, "onset_of_direct_absorption_at_1_per_μm_eV": 1.93, "onset_above_band_gap_eV": 0.1, "onset_of_direct_absorption_at_10_per_μm_eV": 2.35, "direct_absorption_at_589_nm_per_μm": 9.7, "efficiency_of_an_ideal_solar_cell_0.5_μm_thick_by_direct_absorption_percent": 22.9}, "ground_state": {"method": "r²SCAN", "program": "dft", "energy_above_hull_meV_per_atom": 71, "magnetic_order": "ferromagnetic", "kind_of_order_is_decided_in_this_method": false}, "notes_on_the_results": {"notes": ["Every transition is moved up by 1.15 eV, which makes the least direct gap 1.93 eV, as in HSE06. The band gap in HSE06 is 1.83 eV, and without phonons nothing is absorbed between the two.", "The transition across r²SCAN's least direct gap, at a point near k = (0.32, 0.23, 0.21), is weak: its Kane energy 2|p|²/m is 0.04 eV, as a mean over polarisations. No transition at that point up to 3.0 eV higher has a mean Kane energy of 1 eV.", "The polarisations' onsets lie close together: their spread, from where one reaches 1 per μm to where all do, is 0.03 eV.", "Up to 9 eV, the mean ε₂, smoothed by 0.1 eV, has 5 peaks, of which the lowest in energy and the most prominent are 2.1 at 2.6 eV, 1.1 at 3.8 eV, 2.2 at 5.1 eV and 0.60 at 7.9 eV.", "Light of 589 nm lies above the direct gap, so the index there is the real part of a complex one, which we haven't tested and which can change fast with the wavelength. The mean index doesn't rise from 656 nm to 486, where it is 2.13 and 1.82, so it has no Abbe number.", "The mean indices, the absorption, its onsets and the efficiency are from n and k averaged over the three principal polarisations, whose permittivities are the eigenvalues of the complex tensor. The electronic permittivity is the mean of those eigenvalues in the static limit, and so needn't be the mean index squared. At 589 nm the three polarisations have indices of 1.56, 1.85 and 2.18, and coefficients 4πk/λ of 2.9, 12 and 14 per μm. The principal polarisations aren't all linear here, so their indices differ from those of linear ones, which give the birefringence. Where the polarisations differ much, a real film or powder can be far from their mean, depending on its grains' size and orientation.", "Sunlight (AM1.5G) offers 18.9 mA/cm² above the band gap of 1.83 eV, of which a film 500 nm thick on a mirror, with no reflection at its front, absorbs 16.3 by direct transitions. With only the radiative loss of a perfect absorber with that gap, a film's efficiency would be 22.9%. That is as uncertain as the absorption near the edge.", "The shift exceeds the gap that it corrects, so the strength of the absorption near the edge is uncertain. Where that absorption is strong, the index is uncertain too, even at long wavelengths. In a magnet one shift for all transitions is crude, and those within an ion's own shell, which colour many such crystals, are missing. If p, d or f levels of Hg form a band edge, spin–orbit coupling mixes them, which can brighten a weak or forbidden transition, though not one that parity forbids.", "The remaining notes are on the crystal's structure and ground state.", "The magnetic order is undecided, since the lowest states are too close to rank with confidence.", "The gap depends on the order: in r²SCAN and on the same k-points, another state, with opposed spins and no net moment, has a gap that is 0.09 eV wider.", "At its size, the gap in r²SCAN is typically 20 to 40% too narrow, by our tests, and can be under half the real one."]}, "run_times": {"this_property": ["HSE06 single point with band energies (12 atoms, 64 k-points, bands at 5 k-points, spin-polarised): 20 s on 16 vCPUs (AMD EPYC).", "r²SCAN single point with independent-particle optics (12 atoms, 240 k-points, 120-point k-mesh for the optics, 96 bands, k·p interpolation between the k-points, spin-polarised): 22 s on 16 vCPUs (AMD EPYC).", "r²SCAN single point with independent-particle optics (12 atoms, 240 k-points, 1 k-point for the optics, 26 empty bands, spin-polarised): 21 s on 16 vCPUs (AMD EPYC).", "Together these used 17 vCPU-minutes."]}}